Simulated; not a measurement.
{"formula": "TiAu2", "space_group": "I4/mmm", "property": "magnetic ground state among collinear orders", "method": {"name": "r²SCAN", "program": "dft", "known_error": "On metals with no moment on V to Ni or in an f shell in our tests, it told rightly whether a magnet has a net moment or is an antiferromagnet in 4 of 7, gave moments to 7 of 18 that have no magnetic order, and made weak magnets' moments several times too large. Its competing phases and elements may have used one too. Put on one zero, their energies agreed within 0.13 meV per atom in nine of ten, but about one magnetic run in fifty ended in another state."}, "notes": ["The moments are spins alone, and a site's is that within a sphere whose radius is about 0.4 of its atom's shortest bond.", "The values with spin–orbit coupling rest on a further run, with no atom moved and the spins started along c. All the others leave it out.", "r²SCAN can give a metal moments that are too large, or that the real one lacks, and can choose the wrong order."], "caution": "Some of these results are doubtful; see the notes after them.", "values": {"magnetic_order": "antiferromagnetic", "kind_of_order_is_decided_in_this_method": true, "net_moment_μB_per_formula_unit": 0.0, "site_moments_μB": {"Ti": [0.65, -0.65]}, "with_spin_orbit": {"sizes_of_spin_moments_μB": {"Ti": 0.62}}, "without_it_on_the_same_k_points": {"sizes_of_spin_moments_μB": {"Ti": 0.66}}, "list_of_orders": [{"order": "the ground state's order (spins opposed in none of the Ti–Ti pairs at 3.43 Å and all at 4.93 Å)", "energy_meV_per_magnetic_atom": -18.9}, {"order": "parallel spins (0.5 μB on Ti)", "energy_meV_per_magnetic_atom": 0}, {"order": "spins opposed in half of the Ti–Ti pairs at 3.43 Å and half at 4.93 Å", "energy_meV_per_magnetic_atom": 15.6}, {"order": "spins opposed in half of the Ti–Ti pairs at 3.43 Å and 1/4 at 4.93 Å (0.5 μB on Ti)", "energy_meV_per_magnetic_atom": 19.8}]}, "structure": {"cell": {"a": 3.434, "c": 8.586}, "sites": [["Ti", "2a", 0, 0, 0], ["Au", "4e", 0, 0, 0.3356]], "relaxed_in": "r²SCAN", "starting_structure": "a calculated one from the Materials Project"}, "ground_state": {"method": "r²SCAN", "program": "dft", "energy_above_hull_meV_per_atom": 5}, "notes_on_the_results": {"notes": ["By their coarse meshes of k-points, the list's energies can be several meV off.", "The crystal lies 5 meV per atom above another structure of this formula, one from our own calculations in space group Cmcm.", "Spins are parallel out to 4.86 Å, and opposed in all of the Ti–Ti pairs at 4.93 Å and in none at 6.87 Å. The spins form alternating (001) layers, 4.3 Å apart.", "This is the lowest state found from six collinear starts. The list's distances and energies, per Ti, are from rougher runs with fewer k-points, on the structure relaxed from parallel spins. With the full k-points, and relaxed only where that promised a gain, this state lies 18.0 meV per Ti below parallel spins. Relaxing this order promised next to no gain, so its structure is the one to which the parallel start relaxed. The list leaves out the state without moments, which lies at +51."]}}